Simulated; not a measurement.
{"formula": "V6CrCo", "space_group": "Pm-3", "property": "plasma frequency and Fermi velocity", "method": {"name": "r²SCAN", "program": "The DFT code and BoltzTraP2 26.3.1", "known_error": "In our tests on 28 metals, its plasma frequencies missed the measured ones by 13% in the median and were mostly too high, most of all in the magnets Fe and FeSn, at 1.7 and 2.6 times the measured."}, "notes": ["BoltzTraP2 interpolated the bands from 1160 irreducible k-points. The sums over the Fermi surface are at 300 K, without spin–orbit coupling, averaged over magnetic domains. The plasma frequency is Drude's, unscreened. All electrons are taken to have one mean free path λ, which isn't calculated. Correlations that make electrons heavier are left out.", "These are the figures of the magnetic order that is given, and can change much with that order.", "The remaining notes are on the crystal's structure and ground state.", "r²SCAN puts the magnetic metals Cr, Fe and Co too low in energy beside many of their compounds, so one that has been made can seem unstable, most of all where that element is among its competing phases.", "r²SCAN can give a metal moments that are too large, or that the real one lacks, and can choose the wrong order."], "values": {"plasma_frequency_eV": 3.0, "rms_fermi_velocity_1e5_m_per_s": 2.2, "resistivity_times_mean_free_path_1e-16_ohm_m2": 13.0}, "structure": {"cell": {"a": 4.659}, "sites": [["V", "6f", 0.2519, 0, 0.5], ["Cr", "1a", 0, 0, 0], ["Co", "1b", 0.5, 0.5, 0.5]], "relaxed_in": "r²SCAN", "starting_structure": "a calculated one from the Alexandria database"}, "ground_state": {"method": "r²SCAN", "program": "dft", "energy_above_hull_meV_per_atom": 40, "magnetic_order": "antiferromagnetic"}, "notes_on_the_results": {"notes": ["On their own k-mesh, these sums have 0.90 states per eV and atom at the Fermi level."]}, "run_times": {"this_property": ["r²SCAN single point with band energies, 10 runs (16 atoms, 432 k-points, spin-polarised): from 40 s (bands at 387 k-points) to 3.2 min (bands at 320 k-points) on 16 vCPUs, summing to 15 min.", "BoltzTraP2, band interpolation and Boltzmann transport, 4 runs (16 atoms, 24 bands): from 9 s (80 irreducible k-points) to 15 s (1,160 irreducible k-points) on 4 vCPUs (AMD EPYC), summing to 42 s.", "Together these used 4.1 vCPU-hours."]}}